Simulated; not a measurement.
{"formula": "MgInMoO4", "space_group": "Imma", "property": "core-level shift in X-ray photoemission", "of": {"line": "In 3d", "reference": "indium, in space group 139"}, "method": {"name": "r²SCAN without a U or spin–orbit coupling, with a core electron taken out of one atom in a supercell of 84 atoms, and the valence electrons relaxed (ΔSCF). Our own script subtracts the reference crystal's result", "program": "VASP 6.6.1, with our DFT code and pydefect 0.10.1 for a charged supercell's images", "known_error": "Our only tests on magnets were ten lines of Fe, Co, Ni, NiO, Co₃Sn₂S₂, CuBi₂O₄ and VN (to which r²SCAN gives moments), of which divalent Cu's lay 1.5 eV below the measured one, and the others from 0.7 below to 0.4 above, while in ionic oxides without moments most lines were about 1 eV too high."}, "notes": ["The hole leaves the supercell charged. The screening part includes a correction of +0.48 eV for its periodic images, with the electrons' permittivity of 4.2 to 4.5 that our DFT code gives in PBEsol+U.", "Counted from the valence band's top, as the known error's measurements of such crystals are too, a shift tells as much of that top as of the atom's charge. Counted from the Fermi level, as most spectra are, the line would lie higher by up to that top's real distance from the conduction band. The top is r²SCAN's, whose error differs between kinds of state, so a small shift between two crystals with unlike tops may be the functional's.", "A positive shift is a higher binding energy than the reference's. The initial-state part is from the level's depth in the ground state, and the screening part is positive where the hole is screened less well than in the reference. Satellites, vibrations and surfaces are left out.", "The level's depth is from the crystal's own cell, and the screening part from two runs of the supercell with the same settings, with the hole and without. There the hole's atom is a species of its own, and the others may have softer PAW files.", "The reference was calculated at its measured structure.", "The remaining notes are on the crystal's structure and ground state.", "The gap in r²SCAN+U may be too narrow, but a U on Mo or W can also open a gap in a crystal that is really a metal.", "r²SCAN+U can choose the wrong magnetic order, or give one to a crystal that really has none."], "caution": "The crystal's structure or ground state is in some doubt; see the notes after the results.", "values": {"binding_energy_from_the_valence_band_top_eV": 444.6, "binding_energy_shift_eV": 0.7, "initial_state_part_eV": -0.94, "screening_part_eV": 1.64, "counted_from": "the valence band's top", "reference_counted_from": "the Fermi level"}, "structure": {"cell": {"a": 6.344, "b": 6.128, "c": 8.976}, "sites": [["Mg", "4e", 0, 0.25, 0.6245], ["In", "4c", 0.25, 0.25, 0.25], ["Mo", "4a", 0, 0, 0], ["O", "8h", 0, 0.0089, 0.2393], ["O", "8i", 0.2397, 0.25, 0.0063]], "relaxed_in": "r²SCAN+U (U = 2.7 eV on Mo)", "starting_structure": "a calculated one from the Alexandria database"}, "ground_state": {"method": "r²SCAN+U", "program": "our DFT code", "energy_above_hull_meV_per_atom": 28, "magnetic_order": "antiferromagnetic"}, "notes_on_the_results": {"notes": ["The spins were started in the crystal's antiferromagnetic order, but without its U. The reference, indium, is calculated with no moments allowed, so any shift includes what the moments themselves do.", "The remaining notes are on the crystal's structure and ground state.", "A U works against bonds between atoms of Mo or W, and favours moments in their place. In this crystal, atoms of Mo or W have moments, and their polyhedra share edges or faces. Not all such neighbours really bond. But if these do, their moments, their couplings and the gap may be false, and a form with shorter bonds may be more stable. An oxide may also seem much more stable than it is: of 36 with such moments, the U lowered the energy above the hull in 28, and by over 100 meV per atom in 11."]}, "run_times": {"this_property": ["Our DFT code, PBEsol+U DFPT permittivity and Born charges with their ground state (28 atoms, 108 k-points, further k-points of its own for the field's response, spin-polarised): 3.1 min on 16 vCPUs (Intel Xeon).", "pydefect, image-charge correction: 2 s on 4 vCPUs (AMD EPYC).", "Its runs, timed or not, include those on its reference."]}}